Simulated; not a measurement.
{"formula": "CsH2PO4", "space_group": "P2_1/m", "property": "sound speeds, the Debye temperature, and rough estimates of the thermal conductivity", "method": {"name": "Christoffel's equation for sound, starting from the crystal as relaxed in optB88-vdW", "program": "VASP 6.6.1", "run_in": "optB88-vdW", "by_quantity": ["Debye temperature, longitudinal speed of sound, transverse speed of sound: optB88-vdW, from the elastic constants"], "in_general": "The elastic constants, from strained cells in the ground state's own method, give the speeds and the Debye temperature. Cahill's model gives the conductivity of a glass, and Slack's formula a rough one for the crystal, with no scattering calculated and the anharmonicity guessed from Poisson's ratio. In our test on 51 measured crystals, with r²SCAN's elastic constants, Slack's was typically off by a factor of 2.6, either way. The ground state's own program gives the stresses. Our own scripts fit the elastic constants to them, and apply the published formulas.", "caveats": ["In the real crystal, the H of each of the shortest hydrogen bonds lies in one of two places at random. Here it lies midway between them."]}, "caution": "Some of these results are doubtful; see the notes after them.", "structure": {"cell": {"a": 4.932, "b": 6.256, "c": 7.782, "beta": 107.82}, "sites": [["Cs", "2e", 0.4798, 0.25, 0.7382], ["H", "2a", 0, 0, 0], ["H", "2e", 0.6777, 0.25, 0.3603], ["P", "2e", 0.0276, 0.25, 0.2379], ["O", "2e", 0.3479, 0.25, 0.322], ["O", "2e", 0.8932, 0.25, 0.4], ["O", "4f", 0.0876, 0.5457, 0.8758]], "relaxed_in": "optB88-vdW", "starting_structure": "a calculated one from the Materials Project"}, "values": {"longitudinal_sound_speed_of_a_polycrystal_in_km/s": 3.52, "shear_sound_speed_of_a_polycrystal_in_km/s": 1.87, "Debye_mean_of_the_sound_speeds_in_km/s": 2.0, "highest_sound_speed_in_any_direction_in_km/s": 5.03, "lowest_sound_speed_in_any_direction_in_km/s": 1.3, "acoustic_impedance_of_a_polycrystal_in_MRayl": 11.8, "Debye_temperature_from_the_elastic_constants_in_K": 246, "least_lattice_thermal_conductivity_at_300_K_by_Cahill's_model_in_W/(m_K)": 0.65, "lattice_thermal_conductivity_at_300_K_by_Slack's_formula_in_W/(m_K)": 0.5}, "notes_on_the_results": {"notes": ["Sound, from the elastic constants by VASP's optB88-vdW: in a polycrystal 3.52 km/s lengthwise and 1.87 in shear, from a bulk modulus of 26.0 GPa, a shear modulus of 11.6 GPa and a density of 3.34 g/cm³. Its acoustic impedance is 11.8 MRayl.", "The three waves' speeds in km/s are 5.02, 1.78 and 1.36 along a; 3.39, 1.99 and 1.49 along b; 3.28, 1.88 and 1.82 along c. Over all directions they range from 1.30 to 5.03.", "Debye temperature: 246 K, from a mean speed of 2.00 km/s, which is over the single crystal's directions and weights the slowest waves most.", "Cahill's model gives 0.65 W/(m K) at 300 K for the conductivity that its lattice would have as a glass, which is roughly the least that it could have.", "Slack's formula gives 0.52 W/(m K) at 300 K, for 16 atoms in the primitive cell and a Grüneisen parameter of 1.81, which is only guessed from Poisson's ratio, 0.31. No scattering of phonons was calculated. That is under the value for a glass, so one of the two estimates has failed here."]}, "run_times": {"this_calculation": ["The learned potential PET-OMat, finite-difference Hessian to precondition DFT's relaxation, 9 runs (16 atoms): 11 to 13 s each on 4 vCPUs (AMD EPYC), summing to 1.7 min.", "VASP, optB88-vdW relaxation in a fixed cell for the elastic constants, 9 runs (16 atoms, 72 k-points): from 71 s (2 steps) to 5.5 min (5 steps) on 32 vCPUs, summing to 29 min.", "Together these used 16 vCPU-hours."]}}